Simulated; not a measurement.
{"formula": "C10H24CuN4O14", "space_group": "P-1", "property": "relaxed structure and formation energy", "method": {"name": "r²SCAN+rVV10", "program": "dft", "known_error": "On molecular and organic crystals with hydrogen in our tests, none with a Hubbard U, it put 14 formation energies 0.1 eV per atom below their measured enthalpies, and made volumes 5% too small, on average. Its competing phases and elements may have used any of our builds. Put on one zero, their energies agreed within 0.13 meV per atom in nine of ten, but about one magnetic run in fifty ended in another state."}, "notes": ["The hull is built from a list of measured and predicted phases of these elements, in the same method. Most of those were relaxed by a learned potential and then loosely by DFT, which in a few left the potential's cell as it was.", "In our tests the cohesive energies of 22 transition metals missed by 0.4 eV per atom on average, and a compound carries its elements' errors in proportion.", "The formation energy leaves out zero-point energy, which matters with so much hydrogen, and in our tests those of compounds rich in N–H bonds lay 0.06 to 0.19 eV per atom below their measured enthalpies.", "The cohesive energy is relative to free atoms, and not to free molecules.", "An organic compound can lie far above the hull and still keep, since its bonds change only over high barriers.", "The groups are judged by their atoms' distances, and leave out bonds to metals.", "A label such as N1 counts that element's sites, in the structure's order.", "The formation energy is relative to N₂ molecules, H₂ molecules, fcc Cu, graphite and O₂ molecules.", "Our list of phases has no other structure of this formula, so none was compared.", "r²SCAN binds monovalent Cu in oxides too weakly against divalent Cu and the metal, by about 0.1 eV for each Cu atom in our test against measurement. So it makes Cu₂O unstable against CuO and Cu, though the real one is stable.", "Without a U, the gap in r²SCAN+rVV10 of a compound with moments on an open d shell can be several times too narrow.", "r²SCAN+rVV10 can choose the wrong magnetic order, or give one to a crystal that really has none."], "caution": "Some of these results are doubtful; see the notes after them.", "values": {"formation_energy_eV_per_atom": -0.732, "energy_above_hull_meV_per_atom": 117, "cohesive_energy_eV_per_atom": 4.44, "band_gap_eV": 1.64, "gap_is_direct": true, "least_direct_gap_eV": 1.64, "density_g_per_cm3": 1.83, "volume_Å3_per_atom": 8.38, "magnetic_order": "ferromagnetic", "kind_of_order_is_decided_in_this_method": false, "net_moment_μB_per_formula_unit": 1.0, "covalent_groups_of_non_metals_per_formula_unit": {"C6H16N4O2": 1, "H2O": 4, "C2O4": 2}, "dimensions_of_bonding": 0, "is_polar": false, "nearest_neighbours_Å": {"H–O": 0.97, "N–H": 1.02, "H–C": 1.09, "C–O": 1.24, "Cu–O": 1.95}, "neighbours": {"N1": "3 H (2 at 1.03 and 1 at 1.04 Å) and 1 C at 1.49 Å", "N2": "1 H at 1.02 Å and 2 C at 1.32 and 1.45 Å (C–N–C 126°)", "H1, H2, H3 and H10": "1 N at 1.02 to 1.04 Å, facing 1 O at 1.80 to 1.92 Å (N–H···O 141 to 167°)", "H4, H6, H9 and H12": "1 O at 0.97 Å, facing 1 O at 1.80 to 1.97 Å (O–H···O 163 to 176°)", "H5, H7, H8 and H11": "1 C at 1.09 Å", "Cu": "6 O (2 at 1.95, 2 at 1.97 and 2 at 2.42 Å) [CuO₆ octahedron, uneven bonds, angles 84 to 96°]", "C1 and C2": "2 O at 1.24 to 1.27 Å (125 to 126° apart) and 1 C at 1.54 Å", "C3 and C4": "2 H at 1.09 Å (107 to 108° apart), 1 N at 1.45 to 1.49 Å and 1 C at 1.51 Å (N–C–C 111 to 112°)", "C5": "1 O at 1.24 Å, 1 N at 1.32 Å (O–C–N 127°) and 1 C at 1.53 Å", "O1 and O2": "1 C at 1.27 Å and 1 Cu at 1.95 to 1.97 Å (C–O–Cu 112 to 113°)", "O3, O4 and O6": "1 C at 1.24 Å", "O5": "2 H at 0.97 Å (106° apart)", "O7": "2 H at 0.97 Å (104° apart) and 1 Cu at 2.42 Å"}, "lowest_mixture_of_other_formulas": [{"formula": "NH4HCO3", "space_group": "Pccn", "share_of_atoms": 0.755, "formation_energy_eV_per_atom": -0.965, "structure_is_from": "the Materials Project"}, {"formula": "H2O", "space_group": "R-3", "share_of_atoms": 0.113, "formation_energy_eV_per_atom": -1.067, "structure_is_from": "the Materials Project"}, {"formula": "C", "share_of_atoms": 0.113}, {"formula": "Cu", "share_of_atoms": 0.019}], "energy_above_that_mixture_meV_per_atom": 117}, "structure": {"cell": {"a": 6.582, "b": 7.501, "c": 10.055, "alpha": 72.33, "beta": 85.34, "gamma": 69.85}, "sites": [["N", "2i", 0.0664, 0.2915, 0.3857], ["N", "2i", 0.4759, 0.3804, 0.3788], ["H", "2i", -0.0336, 0.4387, 0.3507], ["H", "2i", -0.0266, 0.2018, 0.3966], ["H", "2i", 0.1232, 0.2696, 0.4844], ["H", "2i", 0.1783, 0.3804, 0.9215], ["H", "2i", 0.1825, 0.2397, 0.1947], ["H", "2i", 0.2159, 0.5766, 0.9158], ["H", "2i", 0.2603, 0.5359, 0.2099], ["H", "2i", 0.3532, 0.0879, 0.3425], ["H", "2i", 0.3371, 0.8179, 0.2087], ["H", "2i", 0.398, 0.7443, 0.5772], ["H", "2i", 0.4891, 0.3489, 0.179], ["H", "2i", 0.5298, 0.2241, 0.9182], ["Cu", "1a", 0, 0, 0], ["C", "2i", 0.1337, 0.1909, 0.7529], ["C", "2i", 0.1399, 0.989, 0.7404], ["C", "2i", 0.248, 0.2391, 0.2908], ["C", "2i", 0.3695, 0.3854, 0.2566], ["C", "2i", 0.428, 0.5272, 0.4356], ["O", "2i", 0.0695, 0.2221, 0.8693], ["O", "2i", 0.1039, 0.8693, 0.8527], ["O", "2i", 0.1756, 0.9574, 0.6254], ["O", "2i", 0.1858, 0.3091, 0.6523], ["O", "2i", 0.2781, 0.433, 0.9504], ["O", "2i", 0.2856, 0.6924, 0.3946], ["O", "2i", 0.3547, 0.8788, 0.1102]], "relaxed_in": "r²SCAN+rVV10", "before_relaxation": {"source": "a measured one from the Crystallography Open Database", "space_group": "P-1", "cell": {"a": 6.789, "b": 7.58, "c": 10.255, "alpha": 72.49, "beta": 83.48, "gamma": 70.51}, "sites": [["N", "2i", 0.0792, 0.2869, 0.3888], ["N", "2i", 0.4799, 0.377, 0.3835], ["H", "2i", 0.0005, 0.4099, 0.3542], ["H", "2i", 0.0035, 0.208, 0.3974], ["H", "2i", 0.1249, 0.2727, 0.4704], ["H", "2i", 0.1767, 0.4161, 0.9079], ["H", "2i", 0.2111, 0.2351, 0.2111], ["H", "2i", 0.2126, 0.5752, 0.9256], ["H", "2i", 0.2862, 0.5099, 0.2257], ["H", "2i", 0.353, 0.1072, 0.3378], ["H", "2i", 0.3532, 0.86, 0.1556], ["H", "2i", 0.4231, 0.7279, 0.5787], ["H", "2i", 0.4871, 0.3499, 0.1953], ["H", "2i", 0.4944, 0.2067, 0.934], ["Cu", "1a", 0, 0, 0], ["C", "2i", 0.1155, 0.1955, 0.7526], ["C", "2i", 0.119, 0.9959, 0.7402], ["C", "2i", 0.2606, 0.2368, 0.2956], ["C", "2i", 0.3806, 0.3797, 0.2639], ["C", "2i", 0.4327, 0.5225, 0.438], ["O", "2i", 0.0585, 0.2237, 0.8693], ["O", "2i", 0.0727, 0.8825, 0.8492], ["O", "2i", 0.1626, 0.9602, 0.629], ["O", "2i", 0.1643, 0.3123, 0.6534], ["O", "2i", 0.2542, 0.4513, 0.9477], ["O", "2i", 0.2948, 0.6801, 0.4], ["O", "2i", 0.3813, 0.8673, 0.0716]]}}, "measured": ["Measured at 298 K: a = 6.789 Å, b = 7.580 Å, c = 10.255 Å, α = 72.49°, β = 83.48° and γ = 70.51° (Acta Crystallographica E, 2006; COD 2211277). The relaxed volume is 6.4% smaller. In the measured cell, the relaxed fractional coordinates put the farthest atom 0.56 Å from its measured place."], "notes_on_the_results": {"notes": ["DFT reaches this structure both by itself and after a learned potential has taken the relaxation's first steps. No distortion of lower symmetry was looked for, except any that an order of spins or orbitals brings, so the crystal may be unstable against one.", "The lowest orders that were compared lie within 1 meV per magnetic atom of each other, so in this method the crystal would order only below about 10 K, if at all, unless other pairs of spins couple more strongly.", "The crystal's relaxation moved far from the starting structure.", "Its volume ends 6% smaller than in the measured structure from which it began. The calculation leaves out thermal and zero-point expansion.", "The strongest bonds, judged by their lengths, form separate C₆H₁₆O₂N₄, CuH₄C₄O₁₀ and H₂O groups, and the shortest contact between those is H–O at 1.80 Å. Between atoms other than H it is O–O at 2.74 Å.", "The magnetic order is undecided, since the lowest states are too close to rank with confidence.", "The band gap is direct, at the zone-boundary point k = (0, 0.5, 0.5). Both edges of the gap belong to the minority spin. The valence bands are as high at the zone-boundary point k = (0, 0, 0.5), to within 0.01 eV. The conduction bands are as low at the zone-boundary point k = (0, 0.5, 0), to within 0.01 eV. Here k is in the reciprocal axes of the conventional cell."]}, "run_times": {"relaxation_and_ground_state": ["The learned potential PET-MAD, first guess at the structure, which DFT may not use (53 atoms): 41 s on 4 vCPUs (AMD EPYC).", "r²SCAN+rVV10 single point, 16 runs: from 6 s (53 atoms, 24 k-points, light settings) to 19 s (53 atoms, 24 k-points, spin-polarised) on 16 vCPUs (AMD EPYC), summing to 3.7 min.", "r²SCAN+rVV10 relaxation, 5 runs (spin-polarised): from 36 s (53 atoms, 18 k-points, 11 steps) to 58 s (106 atoms, 56 k-points, 2 steps) on 16 vCPUs (AMD EPYC), summing to 3.7 min.", "r²SCAN+rVV10 single point with band energies, 2 runs (53 atoms, 112 k-points, spin-polarised): 52 s (bands at 68 k-points) and 68 s (bands at 91 k-points) on 16 vCPUs (AMD EPYC).", "Together these used 2.5 vCPU-hours."]}}